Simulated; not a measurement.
{"formula": "Na2CuRhO4", "space_group": "P2/m", "property": "relaxed structure and formation energy", "method": {"name": "r²SCAN", "program": "dft", "known_error": "On oxides and halides in our tests, it missed measured formation enthalpies by 0.07 eV per atom and volumes by 1% on average. Its competing phases and elements may have used any of our builds. Put on one zero, their energies agreed within 0.13 meV per atom in nine of ten, but about one magnetic run in fifty ended in another state."}, "notes": ["A learned potential took the relaxation's first steps, and DFT finished it. No distortion of lower symmetry was looked for, except any that an order of spins or orbitals brings, so the crystal may be unstable against one.", "The hull is built from a list of measured and predicted phases of these elements, in the same method. Most of those were relaxed by a learned potential and then loosely by DFT, which in a few left the potential's cell as it was.", "In our tests the cohesive energies of 22 transition metals missed by 0.4 eV per atom on average, and a compound carries its elements' errors in proportion.", "A label such as Na1 counts that element's sites, in the structure's order.", "The formation energy is relative to bcc Na, fcc Cu, fcc Rh and O₂ molecules.", "Our list of phases has no other structure of this formula, so none was compared.", "r²SCAN binds monovalent Cu in oxides too weakly against divalent Cu and the metal, by about 0.1 eV for each Cu atom in our test against measurement. So it makes Cu₂O unstable against CuO and Cu, though the real one is stable.", "Without a U, r²SCAN can turn an insulating oxide or halide with moments into a metal.", "r²SCAN can give a metal moments that are too large, or that the real one lacks, and can choose the wrong order."], "caution": "Some of these results are doubtful; see the notes after them.", "values": {"formation_energy_eV_per_atom": -1.256, "energy_above_hull_meV_per_atom": 0, "cohesive_energy_eV_per_atom": 4.11, "band_gap_eV": 0.0, "states_at_fermi_level_per_eV_per_atom": 0.06, "unenhanced_sommerfeld_coefficient_mJ_per_K2_per_mol_of_atoms": 0.15, "density_g_per_cm3": 5.51, "volume_Å3_per_atom": 10.42, "magnetic_order": "ferromagnetic", "kind_of_order_is_decided_in_this_method": false, "net_moment_μB_per_formula_unit": 2.0, "dimensions_of_bonding": 3, "is_polar": false, "nearest_neighbours_Å": {"Cu–O": 2.04, "Rh–O": 2.04, "Na–O": 2.34}, "neighbours": {"Na1": "6 O at 2.34 Å [NaO₆ octahedron, angles 81 to 99°]", "Na2": "6 O at 2.35 Å [NaO₆ octahedron, angles 81 to 99°]", "Cu": "6 O (4 at 2.04 and 2 at 2.05 Å) [CuO₆ octahedron, angles 83 to 97°]", "Rh": "6 O (4 at 2.04 and 2 at 2.05 Å) [RhO₆ octahedron, angles 83 to 97°]", "O1": "2 Cu at 2.04 Å, 1 Rh at 2.05 Å and 3 Na (1 at 2.34 and 2 at 2.35 Å)", "O2": "2 Rh at 2.04 Å, 1 Cu at 2.05 Å and 3 Na (2 at 2.34 and 1 at 2.35 Å)"}, "shortest_distances_of_other_pairs_Å": {"Na–Na": 3.05, "Cu–Cu": 3.05, "Cu–Rh": 3.05, "Rh–Rh": 3.05, "Na–Cu": 3.13, "Na–Rh": 3.13}, "lowest_mixture_of_other_formulas": [{"formula": "NaCuO2", "space_group": "C2/m", "share_of_atoms": 0.5, "formation_energy_eV_per_atom": -1.158, "structure_is_from": "the Materials Project"}, {"formula": "NaRhO2", "space_group": "R-3m", "share_of_atoms": 0.5, "formation_energy_eV_per_atom": -1.351, "structure_is_from": "the Materials Project"}], "energy_above_that_mixture_meV_per_atom": -2}, "structure": {"cell": {"a": 5.468, "b": 3.05, "c": 5.282, "beta": 108.84}, "sites": [["Na", "1a", 0, 0, 0], ["Na", "1f", 0, 0.5, 0.5], ["Cu", "1e", 0.5, 0.5, 0], ["Rh", "1g", 0.5, 0, 0.5], ["O", "2m", 0.2994, 0, 0.767], ["O", "2n", 0.2994, 0.5, 0.2665]], "relaxed_in": "r²SCAN", "before_relaxation": {"source": "a calculated one, made by putting other elements into a structure from the Materials Project or the Crystallography Open Database and relaxing it with the learned potential PET-OMat", "space_group": "P2/m", "cell": {"a": 5.763, "b": 3.012, "c": 5.77, "beta": 115.16}, "sites": [["Na", "1a", 0, 0, 0], ["Na", "1f", 0, 0.5, 0.5], ["Cu", "1e", 0.5, 0.5, 0], ["Rh", "1g", 0.5, 0, 0.5], ["O", "2m", 0.3447, 0, 0.7593], ["O", "2n", 0.2658, 0.5, 0.2994]]}}, "notes_on_the_results": {"notes": ["The states at the Fermi level are averaged over about 0.1 eV. Its bands overlap so little that this average may be what gives it most of them, so they and the Sommerfeld coefficient are only rough.", "Through its 6 O, Na1 shares edges with 6 Na, 4 Cu and 2 Rh, and corners with 6 Rh. Through its 6 O, Na2 shares edges with 6 Na, 2 Cu and 4 Rh, and corners with 6 Cu. Through its 6 O, Cu shares edges with 6 Na, 2 Cu and 4 Rh, and corners with 6 Na. Through its 6 O, Rh shares edges with 6 Na, 4 Cu and 2 Rh, and corners with 6 Na.", "The magnetic order is undecided, since the lowest states are too close to rank with confidence.", "It has no gap, as the valence and conduction bands overlap, by at least 0.12 eV."]}, "run_times": {"relaxation_and_ground_state": ["r²SCAN single point, 14 runs (8 atoms): from 4 s (240 k-points, light settings) to 19 s (360 k-points, spin-polarised, light settings) on 4 vCPUs, summing to 2.6 min.", "r²SCAN single point, 17 runs (spin-polarised): from 4 s (16 atoms, 120 k-points, light settings) to 31 s (32 atoms, 256 k-points) on 16 vCPUs, summing to 2.8 min.", "r²SCAN relaxation, 7 runs (spin-polarised): from 7 s (8 atoms, 420 k-points, 2 steps) to 37 s (16 atoms, 216 k-points, 14 steps) on 16 vCPUs, summing to 1.9 min.", "r²SCAN single point with band energies, 8 runs (8 atoms, 1,024 k-points, spin-polarised): from 8 s (bands at 30 k-points) to 27 s (bands at 813 k-points) on 16 vCPUs, summing to 2.1 min.", "Together these used 2.0 vCPU-hours."]}}